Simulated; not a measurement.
{"subject": "Diffusion of one Ti adatom at an A step (with a square microfacet) of Re(0001)", "series": ["Adatoms at an A step (with a square microfacet) of Re(0001), in which the adatom changes", "Ti adatoms at an A step (with a square microfacet) of metals' close-packed faces, in which the substrate's metal changes"], "substrate": "The cell has Re₁₀₈ and one adatom, in 8.25 × 19.58 Å at 90°, and is 24.9 Å high. It was cut from the hcp crystal (a = 2.752 Å in r²SCAN+rVV10, and r²SCAN+rVV10's c/a of 1.618), with close-packed rows along x, and its lowest 54 atoms are held. The slab is the vicinal (1 0 -1 8) face, whose straight steps have no kinks and lie only four or five rows apart. The clean slab was relaxed in each semilocal method, also from one random shake, which found nothing lower by over 0.02 eV. No other reconstruction was tried, whatever the real face does.", "method": {"r²SCAN+rVV10": "Plane-wave PAW in the DFT code, with a cutoff of 450 eV (the middle of a smooth one), 4 × 2 k-points shifted off Γ, Gaussian smearing of 0.15 eV extrapolated to zero, and a dipole correction. Spin is collinear, with a free moment. Each site and saddle is converged to 0.03 eV/Å on DFT's own forces, and each saddle's DFT curvature along its path is negative or nearly zero, unless a doubt says otherwise. Forces had an SCF tolerance of 1e-6 eV an atom, which is looser than the default. Each energy had the default, and the program's search for lower electronic states.", "PBEsol": "Converged in the same way at its own lattice constant (-0.0%), with a cutoff of 420 eV. Its points began at r²SCAN+rVV10's, and it had no search of its own for other sites or paths.", "RPBE": "Converged in the same way at its own lattice constant (+1.2%), with a cutoff of 420 eV. Its points began at r²SCAN+rVV10's, and it had no search of its own for other sites or paths.", "search": "The learned potential PET-MAD-S v1.6.0 and then PET-OMAD-S v1.0.0, corrected to this case's 55 r²SCAN+rVV10 points, proposed the structures. From 17 unlike places it found 6 sites and traced 4 paths between sites, and 1 exchange with one surface atom, of which DFT followed the lowest if it came within about 0.6 eV of the hops. Every energy here is DFT's, but which sites a saddle joins, and the stability of each point in other directions, rest on that corrected potential.", "left_out": "The energies have no zero-point or thermal part, and no spin–orbit coupling. The cell is neutral, and the surface has no defects but those named."}, "known_errors": ["Against 5 measured barriers along steps, r²SCAN+rVV10's median error is 35% (0.27 eV), and against 10 measured Ehrlich–Schwoebel barriers it is 0.15 eV (120% of their mean size), with 0.68 eV the worst. PBEsol's are 39% and 136%, and RPBE's 30% and 98%. Always guessing the median measured value would err by 18% and 0.05 eV (44%), so both miss our marks. It was noticed afterwards that one measured descent probably counts from a trap at the step's brink. Counted so, r²SCAN+rVV10's median error falls to 0.10 eV (85%), which still misses. Real steps have kinks, at which descent can be easier. On flat faces, mostly of metals, r²SCAN+rVV10's barriers have a median error of 26% against 87 measurements, which misses our mark of 20%.", "Against 26 measured adsorption energies of metal atoms, nearly all on metals, r²SCAN+rVV10's median error is 26% (0.53 eV; always guessing the measured median gives 15%), and it binds too strongly in 21. That misses our mark of 10%.", "A harder search from other starts, begun on another potential, was made for 7 random cases of this sort (1 slower one had not ended, and may do worse). It changed none of 27 barriers by over 0.03 eV, and 1 more had a value in only one of the searches. Rearranged structures are only met by chance, and it met one over 0.1 eV below the usual search's lowest in none of those cases.", "In 4 random cases at steps, one more layer with a finer k-mesh and more vacuum changed barriers by a mean of 0.02 eV (4% of their mean size) and at most 0.05 eV, and adsorption energies by a mean of 0.01 eV (1% or less of their mean size) and at most 0.01 eV. It changed one case's Ehrlich–Schwoebel barriers by more, from +0.09 to -0.06 eV by a hop, and from -0.07 to -0.16 by exchange. Wider terraces weren't tried. "], "meanings": "An adsorption energy is from the clean slab and the free atom, and is negative where the atom binds. The terrace's hop runs along the step, between the first and second rows behind the edge's own. A barrier for descending counts from the lowest site at the brink, or from the terrace's if the brink has none. An Ehrlich–Schwoebel barrier is the descent's saddle less that of the terrace's hop. In an exchange the adatom takes the place of an atom of the edge, and pushes it out to the step's foot. Exchange on the terrace and along the foot isn't covered, though on some (100) faces it is the terrace's easier move.", "energies_eV": {"barrier for hopping along the step's foot": {"r²SCAN+rVV10": 0.325, "PBEsol": 0.367, "RPBE": 0.336}, "barrier for descending by a hop": {"r²SCAN+rVV10": 0.696, "PBEsol": 0.707, "RPBE": 0.624}, "Ehrlich–Schwoebel barrier, by a hop": {"r²SCAN+rVV10": 0.828, "PBEsol": 0.741, "RPBE": 0.688}, "barrier for descending by exchange": {"r²SCAN+rVV10": 0.84, "PBEsol": 0.872, "RPBE": 0.802}, "Ehrlich–Schwoebel barrier, by exchange": {"r²SCAN+rVV10": 0.971, "PBEsol": 0.906, "RPBE": 0.866}, "energy at the step's foot, from the terrace": {"r²SCAN+rVV10": -1.015, "PBEsol": -1.054, "RPBE": -0.934}, "adsorption energy at the step's foot": {"r²SCAN+rVV10": -6.109, "PBEsol": -7.024, "RPBE": -5.856}}, "agreement_between_methods": ["The barrier for hopping along the step's foot spans 0.042 eV among these 3 methods, or 12% of their mean size.", "The adsorption energy at the step's foot spans 1.168 eV among these 3 methods, or 18% of their mean size.", "Of descent by a hop and descent by exchange, descent by a hop is lower in r²SCAN+rVV10, PBEsol and RPBE.", "They agree on the sign of each energy that more than one of them gives."], "rates_per_second": {"about": "At 25, 100, 250 and 400 °C, for crossing one copy of that saddle from the site that its barrier counts from, by transition-state theory with no tunnelling or recrossing. Every method takes r²SCAN+rVV10's prefactors, which treat the adatom alone, on a held slab, as a quantum harmonic oscillator. The prefactors haven't been checked against measurements, and an error of 0.1 eV in a barrier changes a rate 49-fold at 25 °C and 5.6-fold at 400 °C.", "hopping on the terrace": {"prefactor": "2.2e12, 2.2e12, 2.2e12, 2.2e12 (from vibrations of 3.1, 3.2 and 7.9 THz at the site, and 4.6 and 7.6 THz across the saddle)", "note": "The barrier is under 3 kT from 250 °C in r²SCAN+rVV10, PBEsol and RPBE. The motion is then no longer by separate hops, and the rate is only a scale.", "r²SCAN+rVV10": "4.5e10, 9.8e10, 2.4e11, 3.9e11", "PBEsol": "1.4e10, 3.9e10, 1.2e11, 2.3e11", "RPBE": "2.1e10, 5.3e10, 1.5e11, 2.8e11", "fastest_over_slowest": "3.2, 2.5, 1.9, 1.7"}, "hopping along the step's foot": {"prefactor": "5.3e12, 5.3e12, 5.3e12, 5.3e12 (from vibrations of 4.5, 5.1 and 7.0 THz at the site, and 3.8 and 8.3 THz across the saddle)", "r²SCAN+rVV10": "1.7e7, 2.2e8, 3.9e9, 1.9e10", "PBEsol": "3.3e6, 5.8e7, 1.5e9, 9.4e9", "RPBE": "1.1e7, 1.5e8, 3.0e9, 1.6e10", "fastest_over_slowest": "5.1, 3.7, 2.5, 2.1"}, "descending by a hop": {"prefactor": "3.1e12, 3.1e12, 3.0e12, 3.0e12 (from vibrations of 3.1, 3.5 and 7.1 THz at the site, and 4.0 and 6.5 THz across the saddle)", "r²SCAN+rVV10": "5.3e0, 1.2e3, 6.0e5, 1.9e7", "PBEsol": "3.5e0, 8.7e2, 4.7e5, 1.5e7", "RPBE": "8.7e1, 1.1e4, 3.0e6, 6.5e7", "fastest_over_slowest": "25, 13, 6.3, 4.2"}, "descending by exchange": {"prefactor": "2.2e12, 2.2e12, 2.2e12, 2.2e12 (assumed to be that for hopping on the terrace, so these rates may be tenfold off or more)", "r²SCAN+rVV10": "1.4e-2, 1.0e1, 1.8e4, 1.1e6", "PBEsol": "4.0e-3, 3.7e0, 8.8e3, 6.5e5", "RPBE": "6.1e-2, 3.2e1, 4.1e4, 2.2e6", "fastest_over_slowest": "15, 8.8, 4.7, 3.3"}}, "sites_and_saddles_in_r²SCAN+rVV10": {"terrace site": {"nearest_neighbours_A": "3 Re at 2.51", "distance_beyond_the_edge's_row_A": -3.14, "height_over_the_edge's_row_A": 2.03, "most_displaced_atom_of_the_slab": "Re, by 0.08 Å", "adatom's_Bader_charge_e": 0.98, "adatom's_Hirshfeld_moment_muB": 0.87, "cell's_moment_muB": 1.1, "change_in_the_work_function_eV": -0.52, "atoms_around_the_adatom_A": "Ti 0.00 0.00 0.00; Re 0.00 -1.16 -2.23; Re 1.41 1.23 -1.67; Re -1.41 1.23 -1.67; Re 2.74 -1.08 -2.23; Re -2.74 -1.08 -2.23; Re 0.00 3.48 -1.28; Re 0.00 0.90 -3.89"}, "saddle on the terrace": {"energy_over_the_terrace_site_eV": 0.1, "nearest_neighbours_A": "1 Re at 2.42, 1 Re at 2.44", "distance_beyond_the_edge's_row_A": -3.5, "height_over_the_edge's_row_A": 2.03, "most_displaced_atom_of_the_slab": "Re, by 0.13 Å", "adatom's_Bader_charge_e": 0.97, "adatom's_Hirshfeld_moment_muB": 1.0, "cell's_moment_muB": 1.25, "change_in_the_work_function_eV": -0.53, "adatom's_rough_share_of_the_motion_along_the_path": 0.97, "atoms_around_the_adatom_A": "Ti 0.00 0.00 0.00; Re -0.66 1.68 -1.61; Re 0.80 -0.80 -2.16; Re -1.99 -0.74 -2.09; Re 2.10 1.54 -1.59; Re 0.74 1.26 -3.82; Re -3.40 1.57 -1.66; Re 0.72 3.89 -1.20; Re -0.64 -3.06 -2.73; Re 3.51 -0.74 -2.15"}, "site at the brink": {"energy_over_the_terrace_site_eV": 0.232, "nearest_neighbours_A": "1 Re at 2.43, 1 Re at 2.51, 1 Re at 2.52", "distance_beyond_the_edge's_row_A": -1.35, "height_over_the_edge's_row_A": 1.93, "most_displaced_atom_of_the_slab": "Re, by 0.15 Å", "adatom's_Bader_charge_e": 0.96, "adatom's_Hirshfeld_moment_muB": 0.75, "cell's_moment_muB": 0.66, "change_in_the_work_function_eV": -0.5, "atoms_around_the_adatom_A": "Ti 0.00 0.00 0.00; Re 0.00 1.89 -1.53; Re -1.41 -0.58 -2.00; Re 1.42 -0.58 -2.00; Re -2.75 1.72 -1.55; Re 2.76 1.72 -1.55; Re 0.00 -2.86 -2.55"}, "saddle of the descent by a hop": {"energy_over_the_terrace_site_eV": 0.928, "nearest_neighbours_A": "2 Re at 2.36", "distance_beyond_the_edge's_row_A": 0.83, "height_over_the_edge's_row_A": 1.65, "most_displaced_atom_of_the_slab": "Re, by 0.12 Å", "adatom's_Bader_charge_e": 0.87, "adatom's_Hirshfeld_moment_muB": 0.57, "cell's_moment_muB": 0.4, "change_in_the_work_function_eV": -0.52, "adatom's_rough_share_of_the_motion_along_the_path": 0.93, "atoms_around_the_adatom_A": "Ti 0.00 0.00 0.00; Re -1.47 -0.51 -1.78; Re 1.47 -0.51 -1.78; Re 0.00 -2.78 -2.19; Re 1.38 1.65 -3.38; Re -1.38 1.65 -3.38; Re 0.00 -0.74 -3.94"}, "saddle of the descent by exchange": {"energy_over_the_terrace_site_eV": 1.072, "nearest_neighbours_A": "1 Re at 2.45, 1 Re at 2.51, 1 Re at 2.63, 1 Re at 2.83", "distance_beyond_the_edge's_row_A": -0.69, "height_over_the_edge's_row_A": 1.29, "most_displaced_atom_of_the_slab": "Re, by 1.35 Å, with its neighbours 1 Re at 2.41, 1 Re at 2.43, 1 Ti at 2.51, 1 Re at 2.56, 1 Re at 2.71 Å", "adatom's_Bader_charge_e": 1.02, "cell's_moment_muB": 0.18, "change_in_the_work_function_eV": -0.24, "adatom's_rough_share_of_the_motion_along_the_path": 0.29, "atoms_around_the_adatom_A": "Ti 0.00 0.00 0.00; Re 1.20 -1.49 -1.53; Re -1.11 1.97 -1.08; Re -1.61 -1.39 -1.53; Re 2.42 0.95 -1.11; Re 1.08 0.65 -3.17; Re -3.21 0.74 -0.99; Re -1.63 0.65 -3.21; Re -0.25 -1.65 -3.78"}, "site at the step's foot": {"energy_over_the_terrace_site_eV": -1.015, "nearest_neighbours_A": "2 Re at 2.54, 2 Re at 2.56", "distance_beyond_the_edge's_row_A": 1.87, "height_over_the_edge's_row_A": 0.07, "most_displaced_atom_of_the_slab": "Re, by 0.27 Å", "adatom's_Bader_charge_e": 1.11, "adatom's_Hirshfeld_moment_muB": 0.0, "atoms_around_the_adatom_A": "Ti 0.00 0.00 0.00; Re -1.47 -2.03 -0.38; Re 1.47 -2.03 -0.38; Re 1.44 0.25 -2.10; Re -1.44 0.25 -2.10; Re 0.00 2.57 -1.65; Re 0.00 -2.06 -2.56; Re -2.74 2.57 -1.68; Re 2.74 2.57 -1.68"}, "saddle along the step's foot": {"energy_over_the_terrace_site_eV": -0.69, "nearest_neighbours_A": "1 Re at 2.39, 1 Re at 2.64, 2 Re at 2.77", "distance_beyond_the_edge's_row_A": 2.63, "height_over_the_edge's_row_A": -0.1, "most_displaced_atom_of_the_slab": "Re, by 0.27 Å", "adatom's_Bader_charge_e": 1.15, "adatom's_Hirshfeld_moment_muB": 0.0, "change_in_the_work_function_eV": -0.21, "adatom's_rough_share_of_the_motion_along_the_path": 0.93, "atoms_around_the_adatom_A": "Ti 0.00 0.00 0.00; Re 0.00 -0.60 -2.31; Re 0.00 -2.60 -0.44; Re 1.39 1.78 -1.61; Re -1.39 1.78 -1.61; Re 2.77 -0.51 -2.00; Re -2.77 -0.51 -2.00; Re 2.70 -2.55 -0.48; Re -2.71 -2.55 -0.48; Re 1.40 -2.89 -2.67; Re -1.40 -2.89 -2.67"}}, "clean_surface": {"work_function_eV": {"r²SCAN+rVV10": 4.76, "PBEsol": 4.76, "RPBE": 4.5}}, "free_atom": {"moment_muB": {"r²SCAN+rVV10": 4.0, "PBEsol": 4.0, "RPBE": 3.7}, "note": "Each is that method's lowest state, while the real atom has 2 unpaired electrons (by ASE's table)."}, "run_times": ["r²SCAN+rVV10 relaxation of a bulk metal in the DFT code (2 atoms): 15 s on 8 vCPUs (AMD EPYC).", "r²SCAN+rVV10 relaxation of a clean slab (108 atoms): 1,430 s on 16 vCPUs (Intel Xeon).", "search for sites and paths on the learned potential PET-MAD-S v1.6.0 (109 atoms): 908 s on 8 vCPUs (AMD EPYC).", "r²SCAN+rVV10 single points that steer the search in the DFT code, 5 runs (109 atoms): 26 to 43 s each on one H100.", "search for sites and paths on the learned potential PET-OMAD-S v1.0.0, corrected to the DFT points so far, 4 runs (109 atoms): 107 to 454 s each on 8 vCPUs (AMD EPYC, Intel Xeon).", "r²SCAN+rVV10 points that settle a minimum, and its search for lower states, in the DFT code, 4 runs (109 atoms): 62 to 105 s each on one H100.", "r²SCAN+rVV10 points that settle a saddle, and its search for lower states, in the DFT code, 5 runs (109 atoms): 74 to 272 s each on one H100.", "r²SCAN+rVV10 single point of a clean slab, with the search for lower states, in the DFT code (108 atoms): 2,062 s on 16 vCPUs (Intel Xeon).", "r²SCAN+rVV10 states of a free atom in the DFT code (1 atoms): 146 s on 8 vCPUs (AMD EPYC).", "r²SCAN+rVV10 single points for the adatom's vibrations in the DFT code, 6 runs (109 atoms): 34 to 74 s each on one H100.", "PBEsol relaxation of a bulk metal in the DFT code (2 atoms): 9 s on 8 vCPUs (AMD EPYC).", "PBEsol relaxation of a clean slab, 2 runs (108 atoms): 100 to 880 s each on 16 vCPUs (Intel Xeon 6975P-C).", "PBEsol single point of a clean slab, with the search for lower states, in the DFT code (108 atoms): 758 s on 16 vCPUs (Intel Xeon).", "PBEsol states of a free atom in the DFT code (1 atoms): 24 s on 8 vCPUs (AMD EPYC).", "PBEsol points that settle a minimum, and its search for lower states, in the DFT code, 3 runs (109 atoms): 43 to 49 s each on one H100.", "PBEsol points that settle a saddle, and its search for lower states, in the DFT code, 4 runs (109 atoms): 50 to 91 s each on one H100.", "RPBE relaxation of a bulk metal in the DFT code (2 atoms): 8 s on 8 vCPUs (AMD EPYC).", "RPBE relaxation of a clean slab, 2 runs (108 atoms): 94 to 1,008 s each on 16 vCPUs (Intel Xeon, Intel Xeon 6975P-C).", "RPBE single point of a clean slab, with the search for lower states, in the DFT code (108 atoms): 627 s on 16 vCPUs (Intel Xeon).", "RPBE states of a free atom in the DFT code (1 atoms): 65 s on 8 vCPUs (AMD EPYC).", "RPBE points that settle a minimum, and its search for lower states, in the DFT code, 3 runs (109 atoms): 47 to 88 s each on one H100.", "RPBE points that settle a saddle, and its search for lower states, in the DFT code, 4 runs (109 atoms): 49 to 177 s each on one H100."]}